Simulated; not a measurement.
{"formula": "SrMg3Si3", "space_group": "Cmcm", "property": "surface energy and work function", "of": {"face": "(1 0 0)", "termination": "SrMg3Si3, with SrMg3Si3 at 2.27 Å beneath it as cut"}, "method": {"name": "r²SCAN on a slab", "program": "dft", "known_error": "In our r²SCAN tests, work functions were 0.2 eV too low on average and up to 0.7 (37 faces of 16 crystals), and five elements' mean surface energies within 21% of measurement; compounds' are untested."}, "notes": ["The surface stress is rough: in our test on one face of a metal, it went from 0.8 to 1.9 N/m with the mesh and the thickness.", "The cut breaks 14.7 Sr–Si (3.17 to 3.40 Å), 8.8 Mg–Mg (3.19 Å), 8.8 Mg–Si (2.75 to 2.77 Å) and 2.9 Sr–Mg (3.54 Å) bonds per nm², for the two new faces together.", "The slab is bare and stoichiometric. A learned potential (PET-OMat) chose its cut and starting positions, from which r²SCAN relaxed it. A reconstruction may have been missed, and no other thickness was tried."], "caution": "Some of these results are doubtful; see the notes after them.", "values": {"surface_energy_J_per_m2": 1.0, "work_function_eV": 3.73, "tensile_surface_stress_averaged_over_directions_N_per_m": 0.5, "outer_atoms_move_out_from_slab_middle_A": {"Mg": {"least": -0.12, "greatest": 0.08}, "Sr": -0.07, "Si": {"least": -0.07, "greatest": 0.09}}}, "structure": {"cell": {"a": 4.543, "b": 30.3, "c": 4.476}, "sites": [["Sr", "4c", 0, 0.0561, 0.25], ["Mg", "4c", 0, 0.6458, 0.25], ["Mg", "4c", 0, 0.7496, 0.25], ["Mg", "4c", 0, 0.8538, 0.25], ["Si", "4c", 0, 0.1979, 0.25], ["Si", "4c", 0, 0.4048, 0.25], ["Si", "4c", 0, 0.483, 0.25]], "relaxed_in": "r²SCAN", "starting_structure": "a calculated one, made by putting other elements into a structure from the Materials Project or the Crystallography Open Database and relaxing it with the learned potential PET-OMat", "slab": {"atoms": 70, "thickness_A": 11.4, "surface_cell": {"a": 4.48, "b": 30.3, "gamma": 90.0}}}, "ground_state": {"method": "r²SCAN", "program": "dft", "energy_above_hull_meV_per_atom": 4, "magnetic_order": "none"}, "notes_on_the_results": {"notes": ["The final run, on a finer mesh than the relaxation's, leaves forces of up to 0.10 eV/Å, so the moves are rough."]}, "run_times": {"this_property": ["The learned potential PET-OMat, first guess at the structure, which DFT may not use (14 atoms): 8 s on 4 vCPUs (AMD EPYC).", "The learned potential PET-OMat, screening and relaxations of candidate slabs, 3 runs (at most 112 atoms): from 43 s (1 face) to 5.7 min (16 faces) on 16 vCPUs (AMD EPYC), summing to 8.1 min.", "r²SCAN relaxation in a fixed cell, 3 runs (cell with vacuum): from 78 s (42 atoms, 24 k-points, 5 steps) to 1.8 min (42 atoms, 27 k-points, 7 steps) on 16 vCPUs (Intel Xeon), summing to 4.8 min.", "r²SCAN single point, 6 runs: from 20 s (14 atoms, 754 k-points) to 3.1 min (42 atoms, 48 k-points, cell with vacuum) on 16 vCPUs, summing to 8.1 min.", "Together these used 5.6 vCPU-hours.", "These runs were for 3 cuts of its faces together."]}}